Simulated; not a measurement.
{"formula": "Cs2HgZn2Br6", "space_group": "P-1", "property": "electric field gradients and quadrupole couplings", "method": {"name": "r²SCAN+rVV10", "program": "dft", "known_error": "These runs use's own PAW data, which differ from the ground state's."}, "notes": ["The gradients are for atoms at rest. Vzz is the tensor's principal value of largest size. A coupling is the size of eQVzz/h, for the isotope's tabulated quadrupole moment Q (Stone, IAEA, INDC(NDS)-0833, 2021). A site's number counts its element's sites in the structure's order.", "Spin–orbit coupling is left out, which can move the gradients at and beside Hg. In our tests it moved some heavy elements' by next to nothing, and Bi's in Bi₂Se₃ by over half.", "We haven't compared a gradient at Hg with measurement, so the known error doesn't cover it.", "The remaining notes are on the crystal's structure and ground state.", "The gap of a halide in r²SCAN+rVV10 is typically 25 to 35% too narrow, by our tests."], "caution": "Some of these results are doubtful; see the notes after them.", "structure": {"cell": {"a": 6.24, "b": 7.422, "c": 9.363, "alpha": 110, "beta": 97.55, "gamma": 90.39}, "sites": [["Cs", "2i", 0.2183, 0.4947, 0.2537], ["Hg", "1a", 0, 0, 0], ["Zn", "2i", 0.1791, 0.0043, 0.6532], ["Br", "2i", 0.2264, 0.0237, 0.3984], ["Br", "2i", 0.2771, 0.7047, 0.6697], ["Br", "2i", 0.306, 0.297, 0.8474]], "relaxed_in": "r²SCAN+rVV10", "starting_structure": "a calculated one from the Alexandria database"}, "values": {"sites": {"Cs": {"Vzz_1e21_V_per_m2": -3.11, "asymmetry": 0.22, "isotope": "133Cs", "quadrupole_coupling_size_MHz": 0.258, "highest_NQR_line_MHz": 0.055}, "Hg": {"Vzz_1e21_V_per_m2": -5.5, "asymmetry": 0.66, "Vzz_axis": "at 19° to its shortest bond (to Zn)", "isotope": "201Hg", "quadrupole_coupling_size_MHz": 51.5, "highest_NQR_line_MHz": 27.5}, "Zn": {"Vzz_1e21_V_per_m2": -5.14, "asymmetry": 0.82, "isotope": "67Zn", "quadrupole_coupling_size_MHz": 15.2, "highest_NQR_line_MHz": 4.13}, "Br1": {"Vzz_1e21_V_per_m2": -18.8, "asymmetry": 0.17, "isotope": "79Br", "quadrupole_coupling_size_MHz": 140, "highest_NQR_line_MHz": 70.4}, "Br2": {"Vzz_1e21_V_per_m2": 25.1, "asymmetry": 0.07, "isotope": "79Br", "quadrupole_coupling_size_MHz": 187, "highest_NQR_line_MHz": 93.7}, "Br3": {"Vzz_1e21_V_per_m2": 25.8, "asymmetry": 0.15, "isotope": "79Br", "quadrupole_coupling_size_MHz": 192, "highest_NQR_line_MHz": 96.5}}}, "ground_state": {"method": "r²SCAN+rVV10", "program": "dft", "energy_above_hull_meV_per_atom": 56, "magnetic_order": "none"}, "notes_on_the_results": {"notes": ["Where the asymmetry is near 1, Vzz's sign and axis say little."]}, "run_times": {"this_property": ["r²SCAN+rVV10 single point with electric field gradients (11 atoms, 112 k-points): 61 s on 4 vCPUs (Intel Xeon)."]}}